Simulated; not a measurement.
{"formula": "La4FeSb2S10", "space_group": "Pbcm", "property": "a calculation that gave no result", "of": {"calculation": "the electrons' response", "settings": {"functional": "hse06"}}, "method": {"name": "the electrons' response in HSE06, for the crystal as relaxed in r²SCAN", "program": "dft"}, "notes": ["The remaining notes are on the crystal's structure and ground state.", "r²SCAN can choose the wrong magnetic order, or give one to a crystal that really has none."], "caution": "The crystal's structure or ground state is in some doubt; see the notes after the results.", "structure": {"cell": {"a": 15.109, "b": 7.679, "c": 13.352}, "sites": [["La", "4c", 0.1245, 0.25, 0], ["La", "4c", 0.6256, 0.25, 0], ["La", "4d", 0.1907, 0.618, 0.25], ["La", "4d", 0.4376, 0.3773, 0.25], ["Fe", "4c", 0.3767, 0.25, 0], ["Sb", "4d", 0.0366, 0.9566, 0.25], ["Sb", "4d", 0.2841, 0.0455, 0.25], ["S", "4d", 0.1265, 0.2354, 0.25], ["S", "4d", 0.3739, 0.7598, 0.25], ["S", "8e", 0.0441, 0.5744, 0.1049], ["S", "8e", 0.2088, 0.588, 0.605], ["S", "8e", 0.2914, 0.0768, 0.6012], ["S", "8e", 0.4639, 0.0884, 0.1045]], "relaxed_in": "r²SCAN", "starting_structure": "a measured one from the Crystallography Open Database"}, "ground_state": {"method": "r²SCAN", "program": "dft", "energy_above_hull_meV_per_atom": 0, "magnetic_order": "antiferromagnetic"}, "notes_on_the_results": {"notes": ["This cell's response would need more memory than we allow.", "The remaining notes are on the crystal's structure and ground state.", "The ground state's band edges weren't searched for again with spin–orbit coupling, so its gap with that may be too wide.", "Without a U, the gap in r²SCAN of a compound with moments on an open d shell can be several times too narrow."]}, "run_times": {"this_calculation": ["HSE06 single point (68 atoms, 8 k-points, spin-polarised): 13 min on 32 vCPUs (Intel Xeon).", "HSE06 DFPT permittivity and Born charges with their ground state, out of memory (68 atoms, 8 k-points, spin-polarised): 7.4 h on 32 vCPUs (Intel Xeon).", "Together these used 244 vCPU-hours."]}}